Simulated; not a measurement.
{"formula": "CsGaH3", "space_group": "P-1", "property": "spin–orbit splittings at the band edges", "method": {"name": "r²SCAN with spin–orbit coupling", "program": "dft", "known_error": "In our tests on 11 semiconductors with no atom heavier than tellurium, r²SCAN's split-off energies were typically 5% under the measured ones (in Carrier and Wei, arXiv:cond-mat/0403409), while its gaps are usually too narrow, and its spin splittings have had only one test against measurement (Sakano et al., arXiv:1205.3005)."}, "notes": ["The bands, and so the gap, were made self-consistent with spin–orbit coupling, with no atom moved.", "The crystal has an inversion, which with time reversal keeps every level twofold, so no band's spins are split.", "Coordinates of k are in the reciprocal axes of the conventional cell.", "The remaining notes are on the crystal's structure and ground state.", "The gap in r²SCAN is typically 20 to 30% too narrow, by our tests."], "values": {"r²SCAN_gap_without_the_coupling_eV": 3.71, "r²SCAN_gap_with_the_coupling_eV": 3.71, "valence_top_at": "zone-boundary point k = (0, 0, 0.5)", "conduction_bottom_at": "near k = (0.17, 0.02, 0.31)", "valence_spin_splitting_meV": 0, "valence_spin_splitting_coefficient_α_eV_Å": 0, "conduction_spin_splitting_meV": 0, "conduction_spin_splitting_coefficient_α_eV_Å": 0}, "structure": {"cell": {"a": 5.191, "b": 6.033, "c": 7.005, "alpha": 113.98, "beta": 82.21, "gamma": 90.59}, "sites": [["Cs", "2i", 0.2124, 0.1557, 0.298], ["Ga", "2i", 0.4106, 0.407, 0.8343], ["H", "2i", 0.2343, 0.5856, 0.7814], ["H", "2i", 0.2482, 0.1703, 0.8071], ["H", "2i", 0.3649, 0.6942, 0.3705]], "relaxed_in": "r²SCAN", "starting_structure": "a calculated one from the Alexandria database"}, "ground_state": {"method": "r²SCAN", "program": "dft", "energy_above_hull_meV_per_atom": 3, "magnetic_order": "none"}, "notes_on_the_results": {"notes": ["Without the coupling, neither edge is a threefold level that lies clear of the other bands, so no split-off energy is given."]}, "run_times": {"this_property": ["r²SCAN+SOC single point with band energies (10 atoms, 48 k-points, with a search for the band edges over many further k-points): 8 s on 16 vCPUs (AMD EPYC)."]}}